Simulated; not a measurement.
{"formula": "VRh2Cu", "space_group": "P4/mmm", "property": "plasma frequency and Fermi velocity", "method": {"name": "r²SCAN", "program": "The DFT code and BoltzTraP2 26.3.1", "known_error": "In our tests on 28 metals, its plasma frequencies missed the measured ones by 13% in the median and were mostly too high, most of all in the magnets Fe and FeSn, at 1.7 and 2.6 times the measured."}, "notes": ["BoltzTraP2 interpolated the bands from 343 irreducible k-points. The sums over the Fermi surface are at 300 K, without spin–orbit coupling. The plasma frequency is Drude's, unscreened. All electrons are taken to have one mean free path λ, which isn't calculated. Correlations that make electrons heavier are left out.", "These are the figures of the magnetic order that is given, and can change much with that order."], "caution": "The crystal's structure or ground state is in some doubt; see the notes after the results.", "structure": {"cell": {"a": 3.888, "c": 3.43}, "sites": [["V", "1a", 0, 0, 0], ["Rh", "2e", 0, 0.5, 0.5], ["Cu", "1c", 0.5, 0.5, 0]], "relaxed_in": "r²SCAN", "starting_structure": "a calculated one from the Alexandria database"}, "values": {"plasma_frequency_eV": 3.99, "rms_fermi_velocity_1e5_m_per_s": 3.98, "resistivity_times_mean_free_path_1e-16_ohm_m2": 13.5, "lowest_plasma_frequency_eV": 3.75, "highest_plasma_frequency_eV": 4.11, "resistivity_times_mean_free_path_along_best_axis_1e-16_ohm_m2": 12.9, "resistivity_times_mean_free_path_along_worst_axis_1e-16_ohm_m2": 15.1, "spin_polarisation_of_current_percent": 31}, "ground_state": {"method": "r²SCAN", "program": "dft", "energy_above_hull_meV_per_atom": 51, "magnetic_order": "ferromagnetic", "kind_of_order_is_decided_in_this_method": false}, "notes_on_the_results": {"notes": ["The plasma frequency is 4.11 eV in the ab plane and 3.75 along c, with a root mean square of 3.99.", "The resistivity times λ is 12.9 × 10⁻¹⁶ Ω m² in the ab plane and 15.1 along c, with a harmonic mean of 13.5.", "The mean plasma frequency is 3.23 eV for the majority spin and 2.34 eV for the minority spin, which add in squares. In these sums the two spins have 0.39 and 0.11 states per eV and atom, with root-mean-square velocities of 3.64 and 5.05 × 10⁵ m/s. With one relaxation time, the current's spin polarisation is 31%, in favour of the majority spin.", "The remaining notes are on the crystal's structure and ground state.", "The crystal lies 51 meV per atom above another structure of this formula, one from Alexandria in space group Pmmn.", "The magnetic order is undecided, since the lowest states are too close to rank with confidence. DFT often gives a metal weak moments that the real one lacks, so this one's may not be real."]}, "run_times": {"this_property": ["r²SCAN single point with band energies (4 atoms, 4,000 k-points, bands at 140 k-points, spin-polarised): 70 s on 4 vCPUs (Intel Xeon).", "r²SCAN single point with band energies, 2 runs (4 atoms, 4,000 k-points, spin-polarised): 11 s (bands at 343 k-points) and 17 s (bands at 320 k-points) on 16 vCPUs (Intel Xeon).", "BoltzTraP2, band interpolation and Boltzmann transport, 2 runs (4 atoms, 15 bands): 10 s (140 irreducible k-points) and 16 s (343 irreducible k-points) on 4 vCPUs (AMD EPYC).", "Together these used 14 vCPU-minutes."]}}